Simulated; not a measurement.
{"formula": "C15H11ClLiN3O4", "space_group": "P-1", "property": "spin–orbit splittings at the band edges", "method": {"name": "r²SCAN with spin–orbit coupling", "program": "dft", "known_error": "In our tests on 11 semiconductors with no atom heavier than tellurium, r²SCAN's split-off energies were typically 5% under the measured ones (in Carrier and Wei, arXiv:cond-mat/0403409), while its gaps are usually too narrow, and its spin splittings have had only one test against measurement (Sakano et al., arXiv:1205.3005)."}, "notes": ["The bands, and so the gap, were made self-consistent with spin–orbit coupling, with no atom moved.", "The crystal has an inversion, which with time reversal keeps every level twofold, so no band's spins are split.", "Coordinates of k are in the reciprocal axes of the conventional cell.", "The remaining notes are on the crystal's structure and ground state.", "In a crystal of molecules, the gap in r²SCAN+rVV10 was typically 35 to 45% narrower than by G₀W₀ in our tests."], "caution": "The crystal's structure or ground state is in some doubt; see the notes after the results.", "values": {"r²SCAN_gap_without_the_coupling_eV": 2.95, "r²SCAN_gap_with_the_coupling_eV": 2.95, "valence_top_at": "zone-boundary point k = (0.5, 0, −0.5)", "conduction_bottom_at": "near k = (0.33, −0.5, 0.42)", "valence_spin_splitting_meV": 0, "valence_spin_splitting_coefficient_α_eV_Å": 0, "conduction_spin_splitting_meV": 0, "conduction_spin_splitting_coefficient_α_eV_Å": 0}, "structure": {"cell": {"a": 8.699, "b": 9.076, "c": 10.4, "alpha": 102.85, "beta": 106.19, "gamma": 110.06}, "sites": [["Li", "2i", 0.0397, 0.1562, 0.3808], ["C", "2i", 0.0035, 0.7333, 0.8655], ["C", "2i", 0.0832, 0.6815, 0.9715], ["C", "2i", 0.1299, 0.2017, 0.1292], ["C", "2i", 0.1402, 0.7436, 0.4013], ["C", "2i", 0.1585, 0.6666, 0.7314], ["C", "2i", 0.2029, 0.2054, 0.0259], ["C", "2i", 0.1908, 0.6659, 0.5989], ["C", "2i", 0.2047, 0.6204, 0.9539], ["C", "2i", 0.2419, 0.61, 0.8318], ["C", "2i", 0.2526, 0.685, 0.3584], ["C", "2i", 0.2988, 0.0816, 0.235], ["C", "2i", 0.3011, 0.599, 0.5611], ["C", "2i", 0.3281, 0.1426, 0.0292], ["C", "2i", 0.3327, 0.6093, 0.4392], ["C", "2i", 0.3775, 0.0796, 0.1355], ["O", "2i", 0.1388, 0.0893, 0.6941], ["O", "2i", 0.2578, 0.1773, 0.5308], ["O", "2i", 0.4008, 0.3404, 0.778], ["O", "2i", 0.4081, 0.08, 0.6941], ["N", "2i", 0.0442, 0.7279, 0.7505], ["N", "2i", 0.1087, 0.7347, 0.5183], ["N", "2i", 0.1775, 0.1402, 0.2325], ["H", "2i", 0.0531, 0.6908, 0.0663], ["H", "2i", 0.0726, 0.8016, 0.3402], ["H", "2i", 0.1637, 0.2549, 0.9433], ["H", "2i", 0.2721, 0.5817, 0.0351], ["H", "2i", 0.278, 0.6998, 0.2649], ["H", "2i", 0.3335, 0.5591, 0.8163], ["H", "2i", 0.3362, 0.036, 0.3214], ["H", "2i", 0.3609, 0.5396, 0.6258], ["H", "2i", 0.3862, 0.144, 0.9497], ["H", "2i", 0.4192, 0.5601, 0.408], ["H", "2i", 0.4754, 0.0304, 0.1435], ["Cl", "2i", 0.3026, 0.1715, 0.6747]], "relaxed_in": "r²SCAN+rVV10", "starting_structure": "a measured one from the Crystallography Open Database"}, "ground_state": {"method": "r²SCAN+rVV10", "program": "dft", "energy_above_hull_meV_per_atom": 471, "magnetic_order": "none"}, "notes_on_the_results": {"notes": ["Without the coupling, neither edge is a threefold level that lies clear of the other bands, so no split-off energy is given.", "The remaining notes are on the crystal's structure and ground state.", "The crystal's relaxation moved far from the starting structure.", "Its volume ends 6% smaller and its cell's b ends 6% shorter than in the measured structure from which it began. The calculation leaves out thermal and zero-point expansion."]}, "run_times": {"this_property": ["r²SCAN single point, 2 runs (70 atoms): 19 s (18 k-points) and 49 s (72 k-points) on 16 vCPUs (Intel Xeon).", "r²SCAN single point with band energies, 3 runs (70 atoms, 18 k-points): from 23 s (bands at 15 k-points) to 43 s (bands at 69 k-points) on 16 vCPUs (Intel Xeon), summing to 1.8 min.", "r²SCAN+SOC single point with band energies (70 atoms, 18 k-points, with a search for the band edges over many further k-points): 56 s on 16 vCPUs (Intel Xeon).", "Together these used 61 vCPU-minutes."]}}